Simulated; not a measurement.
{"formula": "Cs2MoCl6", "space_group": "Fm-3m", "property": "electric field gradients and quadrupole couplings", "method": {"name": "r²SCAN+U+rVV10 (U = 2.7 eV on Mo)", "program": "dft", "known_error": "In our tests on 74 crystals, none a known magnet or with a U, 83 quadrupole couplings lay typically 10% from the measured ones, but small ones can be far off, and in four salts with nearly degenerate d orbitals Fe's Mössbauer splittings were mostly 1.6 to 3 times too large."}, "notes": ["The gradients are for atoms at rest. Vzz is the tensor's principal value of largest size. A coupling is the size of eQVzz/h, for the isotope's tabulated quadrupole moment Q (Stone, IAEA, INDC(NDS)-0833, 2021).", "The gradients are those of the magnetic state, whose order, uneven filling of the orbitals or slight distortion can give a site a gradient or an asymmetry that the structure's symmetry forbids. Where it makes a site's atoms differ, the largest is given. An NQR line leaves out the hyperfine field of that order, which would split it.", "The remaining notes are on the crystal's structure and ground state.", "r²SCAN+U+rVV10 can choose the wrong magnetic order, or give one to a crystal that really has none."], "caution": "The crystal's structure or ground state is in some doubt; see the notes after the results.", "structure": {"cell": {"a": 10.196}, "sites": [["Cs", "8c", 0.25, 0.25, 0.25], ["Mo", "4a", 0, 0, 0], ["Cl", "24e", 0.2356, 0, 0]], "relaxed_in": "r²SCAN+U+rVV10 (U = 2.7 eV on Mo)", "starting_structure": "a measured one from the Crystallography Open Database"}, "values": {"sites": {"Cs": {"Vzz_1e21_V_per_m2": 1.21, "asymmetry": 0.0, "isotope": "133Cs", "quadrupole_coupling_size_MHz": 0.101, "highest_NQR_line_MHz": 0.022}, "Mo": {"Vzz_1e21_V_per_m2": 15.7, "asymmetry": 0.0, "isotope": "95Mo", "quadrupole_coupling_size_MHz": 8.34, "highest_NQR_line_MHz": 2.5}, "Cl": {"Vzz_1e21_V_per_m2": 11.4, "asymmetry": 0.36, "Vzz_axis": "along ⟨100⟩ (towards a neighbouring Mo)", "isotope": "35Cl", "quadrupole_coupling_size_MHz": 22.5, "highest_NQR_line_MHz": 11.5}}}, "ground_state": {"method": "r²SCAN+U+rVV10", "program": "dft", "energy_above_hull_meV_per_atom": 0, "magnetic_order": "ferromagnetic", "kind_of_order_is_decided_in_this_method": false}, "notes_on_the_results": {"notes": ["By Löwdin's projections, Cl's p orbital along the axis of Vzz holds 1.68 electrons, and the two across it 1.84 each on average. These counts move charge from anions to cations, so they compare only between sites with like neighbours, and to about 0.03 electron. In our tests an imbalance of under 0.2 electron followed the gradient poorly.", "The remaining notes are on the crystal's structure and ground state.", "The magnetic order is undecided, since the lowest states are too close to rank with confidence. The spins lie 7.2 Å or more apart and hardly couple, so they would be paramagnetic at all but the lowest temperatures.", "The gap depends on the order: in r²SCAN+U+rVV10 and on the same k-points, another state, with opposed spins and no net moment, has a gap that is 0.14 eV wider.", "The electrons with a U may settle in several states, and this is the lowest that a search found in this cell.", "The gap in r²SCAN+U+rVV10 may be too narrow, but a U on Mo or W can also open a gap in a crystal that is really a metal."]}, "run_times": {"this_property": ["r²SCAN+U+rVV10 single point with electric field gradients (9 atoms, 6×6×6 k-mesh, spin-polarised): 13 s on 16 vCPUs (AMD EPYC).", "r²SCAN+U+rVV10 single point (9 atoms, 6×6×6 k-mesh, spin-polarised): 14 s on 16 vCPUs (AMD EPYC).", "Together these used 7.2 vCPU-minutes."]}}